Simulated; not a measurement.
{"formula": "SrCaTi2N4", "space_group": "P4mm", "property": "band gap under pressure", "method": {"name": "r²SCAN, from cells of slightly less and more volume with the shape and atoms relaxed, at 0 K", "program": "dft", "known_error": "In our tests of r²SCAN on nine mostly stiff crystals without moments, the gap's dE/d ln V was on average 1.0 eV from the measured one and its dE/dP 7 meV per GPa, though a soft crystal's error per GPa can be many times that."}, "notes": ["The remaining notes are on the crystal's structure and ground state.", "The gap in r²SCAN is typically 20 to 30% too narrow, by our tests."], "structure": {"cell": {"a": 3.834, "c": 7.605}, "sites": [["Sr", "1a", 0, 0, 0], ["Ca", "1b", 0.5, 0.5, 0.3117], ["Ti", "1a", 0, 0, 0.5708], ["Ti", "1b", 0.5, 0.5, 0.7496], ["N", "1a", 0, 0, 0.3311], ["N", "1b", 0.5, 0.5, 0.9914], ["N", "2c", 0.5, 0, 0.6618]], "relaxed_in": "r²SCAN", "starting_structure": "a calculated one from the Open Quantum Materials Database"}, "values": {"gap_slope_with_pressure_meV_per_GPa": -7.6, "gap_slope_with_log_volume_eV": 1.03, "least_direct_gap_slope_with_log_volume_eV": 1.03, "hydrostatic_bulk_modulus_GPa": 136}, "ground_state": {"method": "r²SCAN", "program": "dft", "energy_above_hull_meV_per_atom": 10, "band_gap_eV": 1.17, "magnetic_order": "none"}, "notes_on_the_results": {"notes": ["With 2% less and more volume (steps of 0.02 in ln V), and the shape and atoms relaxed, the pressure changes by +2.84 and −2.61 GPa, which is a bulk modulus of 136 GPa. Each 1% of volume changes a by 0.28% and c by 0.44%.", "The r²SCAN gap changes by −22 meV when squeezed and by +20 meV when stretched, so dE/d ln V is 1.03 eV and dE/dP is −7.6 meV per GPa.", "The gap stays direct, so the least direct gap has nearly the same slope."]}, "run_times": {"this_property": ["r²SCAN relaxation in a fixed cell, 5 runs (8 atoms, 384 k-points): from 14 s (2 steps) to 27 s (5 steps) on 4 vCPUs (AMD EPYC), summing to 1.7 min.", "r²SCAN single point with band energies, 3 runs (8 atoms, 72 k-points, bands at 43 k-points): 8 to 11 s each on 4 vCPUs (AMD EPYC), summing to 27 s.", "Together these used 8.5 vCPU-minutes."]}}